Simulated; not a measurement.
{"formula": "K4Er3ScO8", "space_group": "R-3m", "property": "point defect", "of": {"defect": "N on O's site", "site": ["O", "18h", 0.1617, 0.8383, 0.5607]}, "method": {"name": "HSE06 supercell at one k-point, with the atoms held where r²SCAN left them after a search in PBEsol, and corrected for its size", "program": "VASP 6.6.1, with our DFT code for the band gap and the permittivities, and pydefect 0.10.1 for the correction"}, "notes": ["The remaining notes are on the crystal's structure and ground state.", "Er is calculated as trivalent, with its 4f electrons held in the core, so their moment and levels are left out. Its PAW file is pslibrary's, regenerated with an added f projector that was set by agreement with VASP.", "The gap in r²SCAN is usually too narrow, but the 4f levels that are left out, above all Pr's and Tb's, can really lie inside a wide gap, and make the real one narrower still."], "caution": "Some of these results are doubtful; see the notes after them.", "structure": {"cell": {"a": 6.724, "c": 18.493}, "sites": [["K", "3a", 0, 0, 0], ["K", "9e", 0.5, 0, 0], ["Er", "9d", 0.5, 0, 0.5], ["Sc", "3b", 0, 0, 0.5], ["O", "6c", 0, 0, 0.2285], ["O", "18h", 0.1617, 0.8383, 0.5607]], "relaxed_in": "r²SCAN", "starting_structure": "a calculated one from the Alexandria database"}, "values": {"host_band_gap_eV": 5.5, "stable_charges": [3, 1, 0, -1], "further_charges_may_be_stable": true, "transition_levels": [{"charges": "+3/+1", "above_valence_band_eV": 1.25, "below_conduction_band_eV": 4.25}, {"charges": "+1/0", "above_valence_band_eV": 1.41, "below_conduction_band_eV": 4.09}, {"charges": "0/-1", "above_valence_band_eV": 2.39, "below_conduction_band_eV": 3.1}]}, "ground_state": {"method": "r²SCAN", "program": "our DFT code", "energy_above_hull_meV_per_atom": 11, "magnetic_order_without_4f_moments": "none"}, "notes_on_the_results": {"notes": ["Charges from +3 to −1 were calculated, in a supercell of 64 atoms whose images lie 9.9 Å apart. There, at one mean-value k-point, away from Γ, VASP relaxed 21 defect structures with PBEsol, and then, with r²SCAN, the best at each charge that the defect held. A relaxation stops, often at its first step in the second functional, once it is predicted to gain under 4 meV more in the first or 8 meV in the second, and that gain is counted. One that runs out of steps may have up to 50 meV left. The size correction (after Kumagai and Oba) uses a static permittivity of 8.7 to 18.5 by axis. Of two sites it is on the one that is lowest at a charge of −1, by 0.19 eV in PBEsol. Its other charges were started only there, and on another site its levels may differ.", "VASP then ran HSE06 on five of the defect's structures and on the perfect cell, with the atoms held. Those are the states that were stable in r²SCAN or might become so, and the hybrid hasn't tested any other charge. The valence-band top is the perfect cell's highest level, moved by r²SCAN's step from its k-point to the true top, and the gap of 5.5 eV is HSE06's by our DFT code. The 4f electrons of Er are held in the core, so any band edge, level or trapping that they would bring is left out.", "As the Fermi level rises through the gap, the defect's charge goes from +3 to +1, then 0, then −1. (+3/+1) lies 1.25 eV above the valence-band top and 4.25 eV below the conduction-band bottom. It takes more than one electron at once (negative U), and there the charge +2 lies 1.34 eV higher. (+1/0) lies 1.41 eV above the valence-band top and 4.09 eV below the conduction-band bottom. (0/−1) lies 2.39 eV above the valence-band top and 3.10 eV below the conduction-band bottom.", "Counting from the valence-band top, the study from r²SCAN's energies, in the same gap, has (+3/+1) at 0.99 eV; (+1/0) at 1.41 eV; (0/−1) at 2.36 eV.", "At a charge of −1, it has 1 Sc at 2.06 Å, 2 Er at 2.23 Å and 3 K at 2.74 to 2.81 Å, where O had 1 Sc at 2.19 Å, 2 Er at 2.27 Å and 3 K at 2.74 to 2.80 Å. At a charge of 0, with one unpaired electron and 71% of the atoms' spin on one N, it has 1 Sc at 2.25 Å, 2 Er at 2.34 Å and 3 K at 2.73 to 2.81 Å, where O had 1 Sc at 2.19 Å, 2 Er at 2.27 Å and 3 K at 2.74 to 2.80 Å. At a charge of +1, with two unpaired electrons and 73% of the atoms' spin on one N, it has 1 Sc at 2.29 Å, 2 Er at 2.47 Å and 3 K at 2.74 to 2.89 Å, where O had 1 Sc at 2.19 Å, 2 Er at 2.27 Å and 3 K at 2.74 to 2.80 Å. At a charge of +3, it has 2 O at 1.49 Å, 1 Sc at 2.04 Å and 2 Er at 2.42 to 2.46 Å, where O had 1 Sc at 2.19 Å, 2 Er at 2.27 Å and 3 K at 2.74 to 2.80 Å (of which 3 K are now 3.71 to 4.09 Å away), and lies 1.4 Å off the site.", "No charge more positive than +3 was calculated, though it may reach one, so a level may be missing. Each charge's spin was chosen at a k-point that splits degenerate levels, and in PBEsol unless another came close there, so a higher one may be the true one. Only the nearest neighbours are listed, so longer bonds may be left out.", "HSE06 often makes so wide a gap too narrow, by a few tenths of an eV or, in the widest, by over 2 eV, so levels may lie further from one edge or both than is given, and one just inside the true gap may be missed."], "on_the_method": {"known_error": "Only two deep acceptors' levels were checked, which were 0.06 and 0.13 eV deeper than measured."}}, "run_times": {"this_property": ["Our DFT code, r²SCAN single point (16 atoms, 50 k-points): 3 s on 4 vCPUs (AMD EPYC).", "Our DFT code, HSE06 single point with band energies (16 atoms, 25 k-points, bands at 1 k-point): 52 s on 16 vCPUs (Intel Xeon).", "Our DFT code, r²SCAN single point with band energies (16 atoms, 108 k-points, bands at 4 k-points): 19 s on 4 vCPUs (Intel Xeon).", "Our DFT code, r²SCAN DFPT Γ-point phonons, permittivity and Born charges with their ground state (16 atoms, 50 k-points, 72-point k-mesh for the field's response in a reduced basis): 8.0 min on 16 vCPUs (Intel Xeon).", "pydefect, finite-size charge corrections, 26 runs: 2 to 3 s each on 4 vCPUs (AMD EPYC), summing to 69 s.", "Its runs, timed or not, include those on the perfect crystal, and the semilocal search for the defect's structures."]}}